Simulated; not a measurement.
{"formula": "Cu2HgSnTe3S", "space_group": "Cm", "property": "dielectric response", "method": {"name": "r²SCAN perturbation theory for the field, and r²SCAN+rVV10 finite displacements for the vibrations, at 0 K", "program": "dft", "known_error": "In our tests against measurements, in r²SCAN, electronic permittivities were typically 5% off (81 crystals)."}, "notes": ["HSE06, or a U, can also open a gap in a crystal that is really a metal, and an insulator's response then doesn't apply to it.", "The remaining notes are on the crystal's structure and ground state.", "The ground state's two gaps alone don't show whether spin–orbit coupling has inverted the bands.", "r²SCAN+rVV10 puts Cu's and Ag's filled d levels too high, so such a compound's gap is typically 0.6 to 1.1 eV too narrow, and can close."], "values": {"static_permittivity": null, "electronic_permittivity": null, "ionic_permittivity": null, "refractive_index": null, "principal_refractive_indices": null, "birefringence": null, "reflectance_below_the_gap": null, "electronic_polarisability_Å3_per_formula_unit": null, "static_permittivity_tensor": null, "electronic_permittivity_tensor": null, "born_charges_e": null, "infrared_active_frequencies_cm-1": null, "permittivity_that_each_adds": null, "other_optical_frequencies_cm-1": null, "highest_polar_longitudinal_frequency_cm-1": null}, "structure": {"cell": {"a": 8.547, "b": 8.579, "c": 7.306, "beta": 125.2}, "sites": [["Cu", "4b", 0, 0.2237, 0], ["Hg", "2a", 0.4779, 0, 0.4662], ["Sn", "2a", 0.0054, 0, 0.4664], ["Te", "2a", 0.6053, 0, 0.1852], ["Te", "4b", 0.1349, 0.2475, 0.765], ["S", "2a", 0.1013, 0, 0.203]], "relaxed_in": "r²SCAN+rVV10", "starting_structure": "a calculated one from the Open Quantum Materials Database"}, "ground_state": {"method": "r²SCAN+rVV10", "program": "dft", "energy_above_hull_meV_per_atom": 35, "magnetic_order": "none"}, "notes_on_the_results": {"notes": ["No permittivity is given. In r²SCAN+rVV10 the crystal has no gap, so it screens a steady field completely.", "The crystal has no gap in r²SCAN+rVV10, and a separate run found one of 0.36 eV in HSE06. Band gap in HSE06, with spin–orbit coupling: 0.23 eV, against 0.36 eV without it. With it the least direct gap is 0.30 eV."]}}